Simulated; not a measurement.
{"material": "amorphous SiO₂/largely crystalline HfO₂ with an oxide layer of Mg, at 3.6×10¹⁴ cations/cm²", "family": "thinner and thicker dipole layers between amorphous silica and largely crystalline hafnia", "design": {"dopant": "Mg", "codopant": null, "share": 50, "cations": 4}, "added_cations_1e14_per_cm2": {"Mg": 3.63}, "method": "Learned potentials made this structure. NEP89 quenched the two films, and PET-MAD relaxed them, and then, with every mass set to 25 u, melted the middle of the stack at 5000 K, held it at 3200 K for 4.5 ps, cooled it to 1400 K in 9 ps and then to 100 K, and relaxed it. r²SCAN at 500 eV (PAW, Γ point, dipole correction) then relaxed it for up to 12 steps, towards 0.12 eV/Å. Atoms tagged 0 stayed where the potentials put them, and those tagged 2 moved as one body. The undoped stacks' and crystalline oxides' values were calculated beforehand in the DFT code, with the same PAW files. A threshold shift is the vacuum step of a blank, which is the same stack with a layer of HfO₂, less this stack's. The blank's layer has as many cations as this one. What HSE06 adds to the blank is taken from a blank with eight. No cell was tested for whether bonds still join the silica to the hafnia.", "check_against_measurements": "At this dose the method failed its check. With La, Al and Y, mean shifts from the blank were 0.165 V off, where predicting no shift gives 0.166, though the three came out in the measured order. From the stack with no layer, which wasn't the check's zero, they were 0.05 V off. The measured values were interpolated or scaled from other doses, and the other elements and quantities are unchecked at this one. Measured with Mg alone, in other stacks: −0.2 V (Ritzenthaler et al., ICICDT 2015) and −0.5 V (Sato et al., VLSI Symposium 2008), both at unknown doses.", "limits": "There is no silicon channel, gate metal or fixed charge, and the layer was put at the interface by hand. The potentials have no explicit long-range electrostatics. PET-MAD's energies favour large dipoles more than r²SCAN's do, so it probably exaggerates differences between layers. The slab's free faces can set its gap. The melt's height is fixed by an assumed volume for each oxide, which the added thickness mostly repeats.", "note": "This is one small glass. Its step scatters from glass to glass by 0.6 to 1.2 V, depending on the layer, so only the mean of many is a prediction. A state's shares are as the DFT code divides it among the atoms, and another division would give other shares.", "zero_of_the_shifts": "The blank only adds HfO₂ to HfO₂, which should shift nothing, yet its vacuum step lies 0.21 ± 0.05 V from that of the stack with no layer, for an unknown cause. So the zero of these shifts is unsure by about that much, and those from the blank were mostly more negative than the measured ones.", "threshold_shift_of_all_cells_V": {"mean": -0.235, "standard_error": 0.078, "cells": 127, "mean_from_the_stack_with_no_layer": -0.021}, "r2SCAN": {"vacuum_step_hafnia_less_silica_eV": -1.253, "slab_gap_eV": 4.371, "highest_filled_state_shares": {"O": 0.92, "Si": 0.0, "Hf": 0.06, "Mg": 0.01}, "lowest_empty_state_shares": {"O": 0.41, "Si": 0.0, "Hf": 0.58, "Mg": 0.01}, "threshold_shift_V": -0.449, "largest_force_left_eV_per_angstrom": 0.082, "dopants": {"Mg": {"effective_coordination_number": 4.65, "oxygen_bond_angstrom": 2.054, "share_of_its_oxygens_on_Si": 0.29, "share_of_its_oxygens_on_Hf": 0.76}}, "Si_O_Si_bridges": 43, "oxygens_on_one_Si": 10, "O_O_bonds": 0}, "structure_from_the_learned_potentials": {"cell_angstrom": [10.5, 10.5, 27.0], "elements": "O Si Si O O Si Si O O Si O O Si O O O O O Si O O O O O O O O O Si O O Si O O O Si Si O O O Si O O O Si O O Si O O Si Si Si O Si O O O O Si O O Si Si Si O Si Si O O O O O O Hf O Hf Hf O O O O Hf Hf O Hf O O O O O O Hf Hf O O Hf Hf O O Hf O O Hf Hf O O O O Hf Hf O O Hf O O Hf O O O O O Hf O O Hf O Hf O Hf O O O O Hf O O O Hf O O O O Hf O O Mg Mg O O Mg Mg", "tags": "01110100000101101000111101010101000000001111011110100011100101011101100111221122212122111222121122112212222111121121112212121211122222121122112111111111", "positions_angstrom": [[0.079, 10.281, 7.522], [0.123, 4.945, 14.133], [8.647, 6.9, 12.941], [1.29, 3.433, 9.606], [1.404, 2.57, 7.318], [6.757, 3.477, 9.004], [5.028, 10.358, 6.886], [2.867, 2.865, 5.208], [10.083, 4.404, 7.542], [9.795, 4.608, 5.93], [2.537, 8.238, 8.291], [8.18, 3.134, 9.727], [1.362, 2.436, 5.697], [0.576, 9.176, 9.818], [4.398, 0.319, 10.769], [9.0, 10.304, 5.363], [8.468, 7.568, 11.458], [5.268, 10.115, 8.466], [1.043, 3.939, 8.118], [8.203, 4.44, 5.579], [8.615, 9.228, 9.188], [7.601, 5.798, 15.985], [10.492, 2.813, 11.513], [1.677, 8.8, 15.861], [4.459, 1.349, 6.583], [1.366, 0.748, 11.072], [0.972, 0.906, 5.306], [4.227, 8.215, 10.3], [0.024, 10.211, 5.885], [1.688, 4.826, 13.669], [4.045, 9.175, 6.354], [4.565, 1.871, 11.215], [6.815, 3.069, 7.362], [0.403, 8.743, 5.363], [2.076, 5.134, 7.723], [9.358, 0.05, 8.574], [3.682, 5.298, 7.945], [0.218, 3.483, 5.17], [10.279, 6.094, 5.481], [7.656, 1.917, 5.244], [3.224, 6.925, 10.44], [9.343, 9.912, 11.584], [9.891, 5.841, 12.991], [3.052, 2.632, 11.185], [0.621, 7.326, 6.104], [3.825, 5.638, 9.55], [6.352, 4.968, 9.338], [5.139, 9.591, 10.034], [6.606, 9.35, 10.744], [2.228, 7.192, 5.893], [0.494, 9.882, 11.298], [4.264, 2.882, 6.054], [7.805, 0.562, 6.108], [8.265, 0.832, 7.653], [9.095, 2.272, 10.755], [5.471, 2.737, 10.046], [7.207, 6.212, 13.234], [6.435, 10.212, 6.104], [4.238, 3.925, 7.312], [3.089, 5.668, 13.4], [4.31, 6.599, 7.192], [1.628, 6.926, 10.127], [3.308, 7.849, 6.902], [1.455, 2.37, 10.851], [1.1, 7.935, 8.95], [9.696, 1.135, 9.719], [7.058, 3.302, 5.792], [8.215, 9.021, 10.763], [3.373, 6.215, 11.872], [5.545, 3.432, 5.175], [0.199, 7.421, 7.688], [3.041, 6.922, 14.372], [1.625, 3.52, 17.417], [4.336, 3.573, 18.242], [4.215, 3.809, 20.304], [0.333, 3.812, 21.779], [0.602, 9.372, 17.676], [3.395, 7.515, 16.253], [5.631, 5.564, 19.821], [3.101, 5.559, 20.016], [2.775, 0.308, 21.827], [9.748, 9.271, 16.182], [6.879, 2.058, 21.405], [0.762, 5.343, 17.724], [8.352, 5.56, 20.017], [6.88, 9.058, 21.405], [9.136, 2.019, 16.246], [4.322, 0.578, 18.262], [10.392, 5.457, 15.749], [8.024, 7.308, 21.828], [5.584, 3.812, 21.777], [5.628, 2.062, 19.819], [6.122, 5.189, 14.521], [1.63, 9.057, 21.406], [1.596, 0.662, 17.436], [6.964, 3.854, 17.575], [1.63, 5.558, 21.407], [4.216, 7.309, 20.306], [9.722, 3.615, 14.307], [9.607, 3.998, 18.074], [1.63, 2.058, 21.405], [0.334, 0.312, 21.778], [5.175, 2.076, 12.642], [9.467, 3.809, 20.305], [9.466, 7.311, 20.305], [0.333, 7.314, 21.781], [0.379, 2.063, 19.821], [9.124, 7.892, 14.178], [6.881, 0.441, 17.772], [8.53, 7.571, 16.466], [5.996, 5.763, 17.767], [3.102, 9.058, 20.017], [1.104, 8.996, 12.493], [8.625, 3.924, 16.267], [8.025, 0.308, 21.827], [4.626, 2.046, 16.128], [8.889, 1.729, 13.911], [4.959, 5.928, 16.029], [2.774, 7.306, 21.829], [3.101, 2.061, 20.016], [9.674, 0.2, 18.239], [8.351, 9.06, 20.017], [0.353, 9.125, 14.372], [2.776, 3.808, 21.83], [10.388, 0.474, 14.074], [9.465, 0.31, 20.304], [4.562, 7.3, 18.171], [5.916, 2.136, 17.771], [7.137, 7.338, 18.033], [4.215, 0.31, 20.304], [5.583, 0.313, 21.777], [0.381, 5.564, 19.822], [8.352, 2.06, 20.015], [5.583, 7.312, 21.78], [5.84, 9.14, 17.66], [0.38, 9.062, 19.821], [4.471, 9.127, 16.276], [4.444, 4.758, 13.491], [6.88, 5.558, 21.406], [5.63, 9.062, 19.822], [2.043, 6.763, 17.517], [7.206, 8.948, 16.188], [8.026, 3.808, 21.829], [3.065, 2.044, 17.46], [9.892, 7.318, 18.011], [7.011, 3.465, 14.818], [5.084, 4.678, 10.772], [0.035, 2.003, 17.774], [7.399, 0.791, 14.672], [8.217, 1.88, 12.028], [5.747, 1.811, 14.434], [8.289, 0.184, 16.433]]}, "structure_after_r2SCAN": {"cell_angstrom": [10.5, 10.5, 27.0], "elements": "O Si Si O O Si Si O O Si O O Si O O O O O Si O O O O O O O O O Si O O Si O O O Si Si O O O Si O O O Si O O Si O O Si Si Si O Si O O O O Si O O Si Si Si O Si Si O O O O O O Hf O Hf Hf O O O O Hf Hf O Hf O O O O O O Hf Hf O O Hf Hf O O Hf O O Hf Hf O O O O Hf Hf O O Hf O O Hf O O O O O Hf O O Hf O Hf O Hf O O O O Hf O O O Hf O O O O Hf O O Mg Mg O O Mg Mg", "tags": "01110100000101101000111101010101000000001111011110100011100101011101100111221122212122111222121122112212222111121121112212121211122222121122112111111111", "positions_angstrom": [[0.079, 10.281, 7.522], [0.289, 5.008, 13.968], [8.83, 6.92, 12.805], [1.264, 3.459, 9.613], [1.404, 2.57, 7.318], [6.73, 3.458, 9.005], [5.028, 10.358, 6.886], [2.867, 2.865, 5.208], [10.083, 4.404, 7.542], [9.795, 4.608, 5.93], [2.537, 8.238, 8.291], [8.198, 3.154, 9.668], [1.362, 2.436, 5.697], [0.557, 9.202, 9.754], [4.401, 0.271, 10.786], [9.0, 10.304, 5.363], [8.591, 7.578, 11.336], [5.268, 10.115, 8.466], [1.043, 3.939, 8.118], [8.203, 4.44, 5.579], [8.599, 9.238, 9.155], [7.742, 5.876, 15.802], [10.502, 2.783, 11.514], [1.888, 8.956, 15.67], [4.459, 1.349, 6.583], [1.397, 0.756, 11.008], [0.972, 0.906, 5.306], [4.262, 8.2, 10.243], [0.024, 10.211, 5.885], [1.836, 4.724, 13.52], [4.045, 9.175, 6.354], [4.591, 1.845, 11.114], [6.815, 3.069, 7.362], [0.403, 8.743, 5.363], [2.076, 5.134, 7.723], [9.358, 0.05, 8.574], [3.682, 5.298, 7.945], [0.218, 3.483, 5.17], [10.279, 6.094, 5.481], [7.656, 1.917, 5.244], [3.228, 6.94, 10.384], [9.365, 9.942, 11.554], [10.12, 5.92, 12.804], [3.086, 2.625, 11.096], [0.621, 7.326, 6.104], [3.814, 5.618, 9.546], [6.297, 4.922, 9.412], [5.163, 9.574, 10.021], [6.628, 9.341, 10.742], [2.228, 7.192, 5.893], [0.511, 9.901, 11.23], [4.264, 2.882, 6.054], [7.805, 0.562, 6.108], [8.265, 0.832, 7.653], [9.096, 2.298, 10.702], [5.48, 2.618, 9.906], [7.42, 6.181, 13.092], [6.435, 10.212, 6.104], [4.238, 3.925, 7.312], [3.186, 5.65, 13.309], [4.31, 6.599, 7.192], [1.621, 6.936, 10.105], [3.308, 7.849, 6.902], [1.471, 2.374, 10.822], [1.094, 7.938, 8.937], [9.714, 1.148, 9.697], [7.058, 3.302, 5.792], [8.241, 9.038, 10.728], [3.37, 6.29, 11.829], [5.545, 3.432, 5.175], [0.199, 7.421, 7.688], [3.045, 6.843, 14.339], [1.815, 3.701, 17.184], [4.521, 3.71, 18.011], [4.396, 3.95, 20.078], [0.514, 3.952, 21.552], [0.815, 9.503, 17.471], [3.558, 7.618, 16.112], [5.811, 5.704, 19.595], [3.282, 5.699, 19.79], [2.956, 0.448, 21.6], [9.933, 9.352, 16.01], [7.059, 2.199, 21.178], [0.931, 5.521, 17.521], [8.533, 5.7, 19.79], [7.06, 9.198, 21.178], [9.313, 2.13, 16.056], [4.491, 0.727, 18.026], [10.579, 5.587, 15.542], [8.205, 7.448, 21.602], [5.765, 3.952, 21.55], [5.809, 2.202, 19.592], [6.282, 5.218, 14.351], [1.811, 9.197, 21.179], [1.776, 0.808, 17.222], [7.149, 3.964, 17.413], [1.81, 5.698, 21.18], [4.397, 7.45, 20.079], [9.835, 3.724, 14.145], [9.803, 4.135, 17.87], [1.81, 2.199, 21.178], [0.514, 0.452, 21.551], [5.23, 2.173, 12.507], [9.648, 3.95, 20.078], [9.646, 7.451, 20.078], [0.514, 7.454, 21.554], [0.56, 2.203, 19.594], [9.268, 7.925, 14.036], [7.048, 0.56, 17.575], [8.68, 7.666, 16.266], [6.17, 5.858, 17.553], [3.283, 9.198, 19.79], [1.185, 8.977, 12.353], [8.793, 4.031, 16.1], [8.206, 0.448, 21.6], [4.793, 2.176, 15.897], [9.073, 1.804, 13.77], [5.112, 6.007, 15.827], [2.955, 7.446, 21.602], [3.282, 2.201, 19.789], [9.862, 0.335, 18.011], [8.532, 9.2, 19.79], [0.512, 9.198, 14.232], [2.956, 3.949, 21.603], [10.587, 0.55, 13.896], [9.646, 0.45, 20.077], [4.722, 7.423, 17.947], [6.083, 2.247, 17.547], [7.281, 7.452, 17.818], [4.395, 0.45, 20.077], [5.764, 0.454, 21.551], [0.561, 5.704, 19.595], [8.532, 2.201, 19.788], [5.764, 7.453, 21.553], [6.008, 9.262, 17.43], [0.561, 9.203, 19.594], [4.663, 9.208, 16.02], [4.607, 4.82, 13.258], [7.061, 5.698, 21.179], [5.811, 9.203, 19.595], [2.148, 7.03, 17.421], [7.395, 9.074, 15.994], [8.206, 3.948, 21.602], [3.232, 2.204, 17.212], [10.02, 7.392, 17.814], [7.155, 3.507, 14.676], [5.03, 4.613, 10.865], [0.23, 2.141, 17.563], [7.602, 0.846, 14.524], [8.2, 1.923, 11.963], [5.929, 1.83, 14.243], [8.494, 0.286, 16.295]]}, "run_times": ["melt and quench of 2 cells with the learned potential PET-MAD, 64 runs (152 atoms): 2,771 to 5,399 s each on 4 vCPUs (AMD EPYC, Intel Xeon).", "r²SCAN relaxation, 128 runs (152 atoms): 72 to 537 s each on 16 vCPUs (AMD EPYC, Intel Xeon).", "HSE06 single point, 4 runs (152 atoms): 340 to 747 s each on 16 vCPUs (AMD EPYC, Intel Xeon)."]}